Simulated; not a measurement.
{"formula": "(H3O)Ag(HSO4)2", "space_group": "P2_1/c", "property": "relaxed structure and formation energy", "method": {"name": "r²SCAN+rVV10", "program": "dft", "known_error": "On layered crystals in our tests, it missed measured formation enthalpies by 0.08 eV per atom and volumes by 1.9% on average. Its competing phases and elements may have used any of our builds. Put on one zero, their energies agreed within 0.13 meV per atom in nine of ten, but about one magnetic run in fifty ended in another state."}, "notes": ["A learned potential took the relaxation's first steps, and DFT finished it. No distortion of lower symmetry was looked for, except any that an order of spins or orbitals brings, so the crystal may be unstable against one.", "The hull is built from a list of measured and predicted phases of these elements, in the same method. Most of those were relaxed by a learned potential and then loosely by DFT, which in a few left the potential's cell as it was.", "In our tests the cohesive energies of 22 transition metals missed by 0.4 eV per atom on average, and a compound carries its elements' errors in proportion.", "The formation energy leaves out zero-point energy, which matters with so much hydrogen.", "A label such as H1 counts that element's sites, in the structure's order.", "The formation energy is relative to fcc Ag, H₂ molecules, orthorhombic S₈ and O₂ molecules.", "Our list of phases has no other structure of this formula, so none was compared.", "r²SCAN+rVV10 puts Cu's and Ag's filled d levels too high, so such a compound's gap is typically 0.8 to 1.5 eV too narrow, and can close."], "values": {"formation_energy_eV_per_atom": -1.177, "energy_above_hull_meV_per_atom": 1, "cohesive_energy_eV_per_atom": 3.92, "band_gap_eV": 4.05, "gap_is_direct": false, "least_direct_gap_eV": 4.07, "density_g_per_cm3": 3.09, "volume_Å3_per_atom": 10.15, "magnetic_order": "none", "dimensions_of_bonding": 3, "is_polar": false, "nearest_neighbours_Å": {"H–O": 1.0, "S–O": 1.44, "Ag–O": 2.44}, "neighbours": {"Ag": "8 O at 2.44 to 2.99 Å [1 more O at 3.30 Å]", "H1, H2, H3, H4 and H5": "1 O at 1.00 to 1.02 Å, facing 1 O at 1.52 to 1.62 Å (O–H···O 173 to 177°)", "S1 and S2": "4 O at 1.44 to 1.57 Å", "O1 and O5": "1 S at 1.44 to 1.45 Å and 2 Ag (1 at 2.44 to 2.46 and 1 at 2.84 to 2.99 Å)", "O2, O3 and O8": "1 S at 1.46 to 1.48 Å and 1 Ag at 2.47 to 2.56 Å (S–O–Ag 108 to 134°)", "O4": "1 H at 1.01 Å and 1 S at 1.56 Å", "O6": "1 H at 1.00 Å, 1 S at 1.57 Å and 1 Ag at 2.60 Å (S–O–Ag 105°)", "O7": "3 H (1 at 1.00, 1 at 1.01 and 1 at 1.02 Å)", "O9": "1 S at 1.48 Å"}, "shortest_distances_of_other_pairs_Å": {"Ag–S": 3.24}, "lowest_mixture_of_other_formulas": [{"formula": "(H3O)HSO4", "space_group": "P2_1/c", "share_of_atoms": 0.735, "formation_energy_eV_per_atom": -1.214, "structure_is_from": "the Materials Project"}, {"formula": "Ag2S2O7", "space_group": "P-1", "share_of_atoms": 0.162, "formation_energy_eV_per_atom": -1.12, "structure_is_from": "the Materials Project"}, {"formula": "Ag2SO4", "space_group": "Fddd", "share_of_atoms": 0.103, "formation_energy_eV_per_atom": -1.012, "structure_is_from": "the Materials Project"}], "energy_above_that_mixture_meV_per_atom": 1}, "structure": {"cell": {"a": 6.819, "b": 12.979, "c": 8.057, "beta": 104.53}, "sites": [["Ag", "4e", 0.1003, 0.0354, 0.2765], ["H", "4e", 0.1542, 0.7207, 0.9618], ["H", "4e", 0.3217, 0.224, 0.5356], ["H", "4e", 0.359, 0.572, 0.4801], ["H", "4e", 0.4463, 0.2037, 0.2021], ["H", "4e", 0.4728, 0.1696, 0.71], ["S", "4e", 0.0033, 0.6948, 0.6217], ["S", "4e", 0.3941, 0.5229, 0.2326], ["O", "4e", 0.0863, 0.1147, -0.0012], ["O", "4e", 0.0854, 0.6541, 0.795], ["O", "4e", 0.1398, 0.2194, 0.381], ["O", "4e", 0.1934, 0.7406, 0.5741], ["O", "4e", 0.2358, 0.0063, 0.5856], ["O", "4e", 0.2803, 0.5752, 0.357], ["O", "4e", 0.45, 0.2317, 0.633], ["O", "4e", 0.4621, 0.0987, 0.3022], ["O", "4e", 0.503, 0.0676, 0.8246]], "relaxed_in": "r²SCAN+rVV10", "before_relaxation": {"source": "a calculated one from the Materials Project", "space_group": "P2_1/c", "cell": {"a": 7.41, "b": 13.307, "c": 8.283, "beta": 107.72}, "sites": [["Ag", "4e", 0.1034, 0.0384, 0.2785], ["H", "4e", 0.141, 0.7212, 0.9543], ["H", "4e", 0.3125, 0.2275, 0.5452], ["H", "4e", 0.3648, 0.568, 0.4771], ["H", "4e", 0.4544, 0.2014, 0.2045], ["H", "4e", 0.4662, 0.1714, 0.7171], ["S", "4e", 0.0063, 0.6946, 0.6116], ["S", "4e", 0.3963, 0.5196, 0.2349], ["O", "4e", 0.0758, 0.114, 0.0075], ["O", "4e", 0.0896, 0.6564, 0.7856], ["O", "4e", 0.1322, 0.2229, 0.3968], ["O", "4e", 0.1805, 0.7418, 0.568], ["O", "4e", 0.2491, 0.0078, 0.5815], ["O", "4e", 0.2853, 0.5665, 0.3529], ["O", "4e", 0.4418, 0.2323, 0.6392], ["O", "4e", 0.4683, 0.0956, 0.2866], ["O", "4e", 0.5, 0.0704, 0.8266]]}}, "notes_on_the_results": {"notes": ["Through its 8 O, Ag shares edges with 2 Ag and 2 S, and corners with 4 S. Through its 4 O, each S shares an edge with 1 Ag, and corners with 2 Ag.", "The relaxed crystal is itself among the listed phases, one from the Materials Project, and the Materials Project or the COD lists a sample in its space group.", "No moments survive from a start with parallel spins.", "The band gap is indirect, from a point near k = (0.5, 0.28, 0) to Γ. The least direct gap lies at Γ. Here k is in the reciprocal axes of the conventional cell."]}, "run_times": {"relaxation_and_ground_state": ["The learned potential PET-MAD, first guess at the structure, which DFT may not use (68 atoms): 29 s on 4 vCPUs (AMD EPYC).", "r²SCAN+rVV10 single point (68 atoms, 12 k-points, spin-polarised): 17 s on 16 vCPUs (AMD EPYC).", "r²SCAN+rVV10 relaxation, 2 runs (68 atoms): 25 s (60 k-points, 2 steps) and 36 s (12 k-points, 13 steps) on 16 vCPUs (AMD EPYC).", "r²SCAN+rVV10 single point with band energies, 2 runs (68 atoms, 20 k-points): 14 s (bands at 15 k-points) and 40 s (bands at 69 k-points) on 16 vCPUs (AMD EPYC).", "Together these used 37 vCPU-minutes."]}}